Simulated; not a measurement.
{"formula": "VFe6Si5", "space_group": "Immm", "property": "plasma frequency and Fermi velocity", "method": {"name": "r²SCAN", "program": "The DFT code and BoltzTraP2 26.3.1", "known_error": "In our tests on 28 metals, its plasma frequencies missed the measured ones by 13% in the median and were mostly too high, most of all in the magnets Fe and FeSn, at 1.7 and 2.6 times the measured."}, "notes": ["BoltzTraP2 interpolated the bands from 13720 irreducible k-points. The sums over the Fermi surface are at 300 K, without spin–orbit coupling, averaged over magnetic domains. The plasma frequency is Drude's, unscreened. All electrons are taken to have one mean free path λ, which isn't calculated. Correlations that make electrons heavier are left out.", "These are the figures of the magnetic order that is given, and can change much with that order.", "The remaining notes are on the crystal's structure and ground state.", "r²SCAN puts the magnetic metals Cr, Fe and Co too low in energy beside many of their compounds, so one that has been made can seem unstable, most of all where that element is among its competing phases.", "r²SCAN can give a metal moments that are too large, or that the real one lacks, and can choose the wrong order."], "caution": "Some of these results are doubtful; see the notes after them.", "values": {"plasma_frequency_eV": 1.29, "rms_fermi_velocity_1e5_m_per_s": 2.37, "resistivity_times_mean_free_path_1e-16_ohm_m2": 75.9, "lowest_plasma_frequency_eV": 0.47, "highest_plasma_frequency_eV": 1.57, "resistivity_times_mean_free_path_along_best_axis_1e-16_ohm_m2": 53.5, "resistivity_times_mean_free_path_along_worst_axis_1e-16_ohm_m2": 372}, "structure": {"cell": {"a": 3.913, "b": 5.444, "c": 11.78}, "sites": [["V", "2a", 0, 0, 0], ["Fe", "4h", 0, 0.245, 0.5], ["Fe", "8l", 0, 0.2528, 0.1685], ["Si", "2d", 0.5, 0, 0.5], ["Si", "4i", 0, 0, 0.3319], ["Si", "4j", 0.5, 0, 0.1647]], "relaxed_in": "r²SCAN", "starting_structure": "a guess, made by putting other elements into another crystal's structure, and relaxing or resizing it with learned potentials"}, "ground_state": {"method": "r²SCAN", "program": "dft", "energy_above_hull_meV_per_atom": 7, "magnetic_order": "antiferromagnetic"}, "notes_on_the_results": {"notes": ["The plasma frequency is 1.57 eV along a, 1.51 along c and 0.47 along b, with a root mean square of 1.29. On their own k-mesh, these sums have 0.12 states per eV and atom at the Fermi level.", "The resistivity times λ is 53.5 × 10⁻¹⁶ Ω m² along a, 55.1 along c and 372 along b, with a harmonic mean of 75.9.", "In this method it has few carriers, whose number rests on a slight overlap of the bands, so these figures are only rough.", "The remaining notes are on the crystal's structure and ground state.", "In its magnetic order, a distortion strains the crystal by up to 1.6%, which is averaged out in the structure that is given."]}, "run_times": {"this_property": ["r²SCAN single point with band energies, 64 runs (24 atoms, 480 k-points, spin-polarised): from 84 s (bands at 86 k-points) to 2.8 min (bands at 364 k-points) on 16 vCPUs (AMD EPYC), summing to 2.4 h.", "BoltzTraP2, band interpolation and Boltzmann transport, 4 runs (24 atoms, 16 bands): from 5 s (86 irreducible k-points) to 28 s (1,813 irreducible k-points) on 4 vCPUs (AMD EPYC), summing to 48 s.", "BoltzTraP2, band interpolation and Boltzmann transport, 2 runs (24 atoms, 16 bands): 68 s (4,730 irreducible k-points) and 10 min (13,720 irreducible k-points) on 32 vCPUs.", "Together these used 45 vCPU-hours."]}}